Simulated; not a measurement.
{"formula": "Rb2SnTe2Se", "space_group": "P-1", "property": "spin–orbit splittings at the band edges", "method": {"name": "r²SCAN with spin–orbit coupling", "program": "dft", "known_error": "In our tests on 11 semiconductors with no atom heavier than tellurium, r²SCAN's split-off energies were typically 5% under the measured ones (in Carrier and Wei, arXiv:cond-mat/0403409), while its gaps are usually too narrow, and its spin splittings have had only one test against measurement (Sakano et al., arXiv:1205.3005)."}, "notes": ["The bands, and so the gap, were made self-consistent with spin–orbit coupling, with no atom moved.", "The crystal has an inversion, which with time reversal keeps every level twofold, so no band's spins are split.", "Coordinates of k are in the reciprocal axes of the conventional cell.", "The remaining notes are on the crystal's structure and ground state.", "The gap in r²SCAN+rVV10 is typically 20 to 30% too narrow, by our tests.", "With spin–orbit coupling a gap in r²SCAN+rVV10 is usually too narrow, so it needn't be nearer the real one than the gap without."], "values": {"r²SCAN_gap_without_the_coupling_eV": 1.79, "r²SCAN_gap_with_the_coupling_eV": 1.68, "valence_top_at": "zone-boundary point k = (0, 0, 0.5)", "conduction_bottom_at": "zone-boundary point k = (0, 0.5, 0)", "valence_spin_splitting_meV": 0, "valence_spin_splitting_coefficient_α_eV_Å": 0, "conduction_spin_splitting_meV": 0, "conduction_spin_splitting_coefficient_α_eV_Å": 0}, "structure": {"cell": {"a": 7.408, "b": 8.198, "c": 9.248, "alpha": 75.58, "beta": 72.36, "gamma": 67.53}, "sites": [["Rb", "2i", 0.0967, 0.1849, 0.1359], ["Rb", "2i", 0.3529, 0.5486, 0.3248], ["Sn", "2i", 0.3663, 0.054, 0.6861], ["Te", "2i", 0.1465, 0.3927, 0.7271], ["Te", "2i", 0.3857, 0.7929, 0.9294], ["Se", "2i", 0.2763, 0.9514, 0.4768]], "relaxed_in": "r²SCAN+rVV10", "starting_structure": "a calculated one from the Open Quantum Materials Database"}, "ground_state": {"method": "r²SCAN+rVV10", "program": "dft", "energy_above_hull_meV_per_atom": 15, "magnetic_order": "none"}, "notes_on_the_results": {"notes": ["Without the coupling, neither edge is a threefold level that lies clear of the other bands, so no split-off energy is given."]}, "run_times": {"this_property": ["r²SCAN single point (12 atoms, 3×3×3 k-mesh): 18 s on 4 vCPUs (Intel Xeon).", "r²SCAN single point (12 atoms, 80 k-points): 20 s on 16 vCPUs (Intel Xeon).", "r²SCAN single point with band energies, 2 runs (12 atoms, 3×3×3 k-mesh): 7 s (bands at 31 k-points) and 18 s (bands at 106 k-points) on 16 vCPUs.", "r²SCAN+SOC single point with band energies (12 atoms, 3×3×3 k-mesh, with a search for the band edges over many further k-points): 35 s on 16 vCPUs (Intel Xeon).", "Together these used 23 vCPU-minutes."]}}